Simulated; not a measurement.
{"formula": "MgV2O4", "space_group": "I4_1/a", "property": "magnetic ground state among collinear orders", "method": {"name": "r²SCAN+U (U = 1 eV on V)", "program": "dft", "known_error": "On oxides and halides with a U in our tests, it told rightly whether a magnet has a net moment or is an antiferromagnet in 158 of 184, missed measured ordered moments by 0.3 μB on average, and gave an order to 10 of 11 that really have none."}, "notes": ["The moments are spins alone, and a site's is that within a sphere whose radius is about 0.4 of its atom's shortest bond.", "In our tests on oxides, the gap in r²SCAN with a U missed measured ones by 0.5 eV on average, and was about as often too wide as too narrow.", "With a U, an order of the d orbitals can distort a crystal far more than it really does."], "caution": "Some of these results are doubtful; see the notes after them.", "values": {"magnetic_order": "antiferromagnetic", "kind_of_order_is_decided_in_this_method": true, "net_moment_μB_per_formula_unit": 0.0, "site_moments_μB": {"V": [1.5, -1.5]}, "list_of_orders": [{"order": "the ground state's order (spins opposed in half of the V–V pairs at 2.97 Å, all at 3.02 Å and none at 5.11 Å)", "energy_meV_per_magnetic_atom": -19.5}, {"order": "spins opposed in half of the V–V pairs at 2.97 Å, all at 3.02 Å and all at 5.11 Å", "energy_meV_per_magnetic_atom": -16.8}, {"order": "spins opposed in 1/4 of the V–V pairs at 2.97 Å, half at 3.02 Å and half at 5.11 Å", "energy_meV_per_magnetic_atom": -10.5}, {"order": "spins opposed in half of the V–V pairs at 2.97 Å, half at 3.02 Å and half at 5.11 Å", "energy_meV_per_magnetic_atom": -1.6}, {"order": "parallel spins", "energy_meV_per_magnetic_atom": 0}, {"order": "spins opposed in all of the V–V pairs at 2.97 Å, none at 3.02 Å and none at 5.11 Å", "energy_meV_per_magnetic_atom": 30}]}, "structure": {"origin_choice": 2, "cell": {"a": 5.991, "c": 8.342}, "sites": [["Mg", "4a", 0, 0.25, 0.125], ["V", "8d", 0, 0, 0.5], ["O", "16f", 0.0083, 0.0189, 0.7396]], "relaxed_in": "r²SCAN+U (U = 1 eV on V)", "starting_structure": "a measured one from the Crystallography Open Database"}, "measured": ["The measured magnetic order is antiferromagnetic, k = (0, 0, 1), by neutron diffraction, on a single crystal, at low temperature (Wheeler et al., arXiv:1009.0429, 2010).", "The measured ordered moment of its V atoms is 0.47 μB, the component along c, at a low temperature, by neutron diffraction, on a single crystal (Wheeler et al., arXiv:1009.0429, 2010).", "A real order can be non-collinear, or repeat over a longer distance than any of the few arrangements that are calculated.", "An ordered moment that is measured by neutrons includes the orbital part, and in an antiferromagnet is lowered by zero-point fluctuations of the spins, while a calculated one is the spin within a sphere."], "ground_state": {"method": "r²SCAN+U", "program": "dft", "energy_above_hull_meV_per_atom": 0}, "notes_on_the_results": {"notes": ["By their coarse meshes of k-points, the list's energies can be several meV off.", "The crystal's relaxation began in space group Fd-3m with 14 atoms in the primitive cell, and didn't keep that symmetry.", "Spins are parallel out to 2.96 Å, and opposed in all of the V–V pairs at 2.99 Å. The spins form (111) layers 0.9 Å apart, two up and two down. In the usual cubic axes of the undistorted crystal, they are (210) layers.", "This is the lowest state found from nine collinear starts. The list's distances and energies, per V, are from rougher runs with fewer k-points, on the structure relaxed from parallel spins. With the two compared states relaxed and with the full k-points, this state lies 24 meV per V below parallel spins. The list leaves out further states, from +4.1 up.", "The electrons with a U may settle in several states, and this is the lowest that a search found in this cell. The orbitals with a U have less symmetry than the starting structure, and the atoms were free to follow. A run that starts from free atoms' orbitals, with high parallel spins, ends instead in a metal. Before DFT's relaxation, which may have begun from a structure that a learned potential had relaxed, that lies 46 meV per atom above the lowest state that a search of the orbitals finds."]}}